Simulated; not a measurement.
{"formula": "La4CSeS2", "space_group": "P2/m", "property": "band gap", "method": {"name": "HSE06, without phonons or spin–orbit coupling", "program": "dft", "known_error": "In our tests HSE06 closed several narrow gaps, of up to 0.3 eV, and an optical one of 0.75 eV. A zero can also be false where the real crystal has a lower symmetry."}, "notes": ["The calculation keeps the crystal's symmetry, so it could miss a gap that needs orbitals or charges to order, or atoms to pair."], "structure": {"cell": {"a": 7.139, "b": 4.096, "c": 7.267, "beta": 108.96}, "sites": [["La", "2m", 0.2412, 0, 0.7738], ["La", "2n", 0.2266, 0.5, 0.2206], ["C", "1a", 0, 0, 0], ["Se", "1f", 0, 0.5, 0.5], ["S", "1e", 0.5, 0.5, 0], ["S", "1g", 0.5, 0, 0.5]], "relaxed_in": "r²SCAN+rVV10", "starting_structure": "a calculated one from the Alexandria database"}, "values": {"band_gap_eV": 0.0}, "ground_state": {"method": "r²SCAN+rVV10", "program": "dft", "energy_above_hull_meV_per_atom": 38, "band_gap_eV": 0.0, "magnetic_order": "none"}, "run_times": {"this_property": ["HSE06 single point with band energies (8 atoms, 80 k-points, bands at 9 k-points): 29 s on 16 vCPUs (AMD EPYC)."]}}